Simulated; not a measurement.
{"formula": "Sr2Pt5Ge3", "space_group": "Ibam", "property": "Bader charges", "method": {"name": "r²SCAN, with Bader's analysis of the density", "program": "our DFT code", "known_error": "In our tests on over 100 crystals, our DFT code's and VASP's mean charges of an element differed by 0.01 e in the median, and by about 0.3 e at most, in perchlorates, where our DFT code's match a calculation with all the electrons."}, "notes": ["Sites are numbered by element in the order of the structure's list, and are given only where an element's atoms differ by 0.05 e or more.", "A Bader charge is not an oxidation state: in a salt it's usually smaller, and in an alloy it also counts how the atoms share the space.", "Our own script averages the atoms' charges, and gives any maximum of the density on a bond between two like atoms of a non-metal or metalloid to those atoms.", "Electrons between the atoms, as in an electride, count as an atom's unless the density has a maximum there.", "The values leave out spin–orbit coupling."], "structure": {"cell": {"a": 9.605, "b": 12.602, "c": 6.576}, "sites": [["Sr", "8j", 0.2444, 0.3671, 0], ["Pt", "4a", 0, 0, 0.25], ["Pt", "8g", 0, 0.2255, 0.25], ["Pt", "8j", 0.1154, 0.6168, 0], ["Ge", "4b", 0.5, 0, 0.25], ["Ge", "8j", 0.129, 0.1176, 0]], "relaxed_in": "r²SCAN", "starting_structure": "a calculated one from the Alexandria database"}, "values": {"mean_charges_e": {"Sr": 1.46, "Pt": -0.86, "Ge": 0.46}, "charges_of_unlike_sites_e": {"Pt1": -0.79, "Pt2": -0.78, "Pt3": -0.98}, "mean_basin_volumes_Å3": {"Sr": 17.5, "Pt": 23.5, "Ge": 15.6}}, "ground_state": {"method": "r²SCAN", "program": "our DFT code", "energy_above_hull_meV_per_atom": 16, "magnetic_order": "none"}, "run_times": {"this_property": ["Our DFT code, r²SCAN single point with Bader charges (20 atoms, 256 k-points): 35 s on 16 vCPUs (Intel Xeon)."]}}